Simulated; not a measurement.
{"formula": "Ba17Ca12", "space_group": "I-43m", "property": "magnetic moments under pressure", "method": {"name": "r²SCAN, from cells of slightly less and more volume with the shape and atoms relaxed, at 0 K", "program": "dft", "known_error": "In our tests of r²SCAN on three strongly magnetic metals, the net moment's fall with pressure was within 12% of the measured one in two of them, but three times too small in YFe₂, and in 29 crystals whose d ln m/d ln V was 1 or more, another meta-GGA found no magnetic order in half, and typically differed by a factor of two in the rest."}, "caution": "Some of these results are doubtful; see the notes after them.", "structure": {"cell": {"a": 14.983}, "sites": [["Ba", "2a", 0, 0, 0], ["Ba", "8c", 0.177, 0.177, 0.177], ["Ba", "24g", 0.139, 0.139, 0.4542], ["Ca", "24g", 0.0912, 0.0912, 0.7261]], "relaxed_in": "r²SCAN", "starting_structure": "a calculated one from the Alexandria database"}, "values": {"log_moment_slope_with_log_volume": 0.08, "hydrostatic_bulk_modulus_GPa": 10.7}, "ground_state": {"method": "r²SCAN", "program": "dft", "energy_above_hull_meV_per_atom": 18, "magnetic_order": "ferromagnetic", "kind_of_order_is_decided_in_this_method": false}, "notes_on_the_results": {"notes": ["Those differ slightly, which adds to the error of any difference between the runs, and can by itself fail a check.", "With 2% less and more volume (steps of 0.02 in ln V), and the shape and atoms relaxed, in the same magnetic order, the pressure changes by +0.22 and −0.21 GPa, which is a bulk modulus of 10.7 GPa.", "The integral of the spin density's size, which is 0.60 μB per atom, changes by −0.21% when squeezed and by +0.12% when stretched, so d ln m/d ln V is 0.08. The net moment changes by +0.039 and −0.036 μB per formula unit.", "Its elastic constants didn't settle whether the structure is mechanically stable, and these results are for it with its symmetry kept.", "The remaining notes are on the crystal's structure and ground state.", "The magnetic order is undecided, since a rougher run with opposed spins, which are slight within the atomic spheres, ended near or below parallel spins and wasn't followed up. DFT often gives a metal weak moments that the real one lacks, so this one's may not be real.", "A distortion to a lower symmetry strains the crystal by up to 1.3% and shifts atoms by up to 0.06 Å, which is averaged out in the structure that is given."]}, "run_times": {"this_property": ["r²SCAN relaxation in a fixed cell, 5 runs (29 atoms, 4×4×4 k-mesh, spin-polarised): from 29 min (1 step) to 68 min (3 steps) on 16 vCPUs (Intel Xeon), summing to 3.7 h.", "r²SCAN relaxation in a fixed cell, with its SCF unconverged, 2 runs (29 atoms, 4×4×4 k-mesh, spin-polarised): 44 to 52 min each on 16 vCPUs (Intel Xeon).", "r²SCAN relaxation in a fixed cell, 2 runs (29 atoms, 4×4×4 k-mesh, spin-polarised, 3 steps): 2.5 to 3.1 h each on 32 vCPUs (Intel Xeon).", "Together these used 266 vCPU-hours."]}}